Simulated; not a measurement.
{"formula": "Co6NiAs4", "space_group": "P-6m2", "property": "orbital make-up of the electronic states", "method": {"name": "r²SCAN, with Löwdin's projections of the states", "program": "our DFT code", "known_error": "In our tests on 61 crystals, our DFT code and VASP agreed within 0.05 eV on a centre and 1 point on a share nine times in ten, but another choice of orbitals often changes a share by 10 to 60% of itself, and typically moves a centre by 0.1 eV, or by 0.3 for an early metal's d and 0.7 for a metal's p."}, "notes": ["Our DFT code projects the states on free atoms' orbitals, made orthogonal by Löwdin's method, and our own script averages over energy, so counts and shares are approximate.", "A shell's centre is the mean energy of the middle 80% of its filled states, over all its element's atoms, and its marks are the means around their 10% and 90% points. Its count includes its share of the bonds, so a formally empty shell has one too.", "Energies are from the Fermi level, and states are counted down to −12 eV, or −17 for As 4s and As 4p. A shell may have gaps between its marks, so its centre is a mean and needn't be a level. Weight in a distant band can pull a mark far out, and the centre too.", "Densities of states are of both spins, and are converged to about 5%, except beside narrow peaks and in dips. Those at the Fermi level are averaged over about 0.1 eV, so beside a steep edge they take in its tail.", "The rest of the states lies in shells that aren't named, such as most elements' outer s, or in no orbital, as between the atoms. Most metals' empty p shells aren't projected on, so their neighbours' counts and shares take in part of that weight.", "The remaining notes are on the crystal's structure and ground state.", "r²SCAN puts the magnetic metals Cr, Fe and Co too low in energy beside many of their compounds, so one that has been made can seem unstable, most of all where that element is among its competing phases.", "r²SCAN can give a metal moments that are too large, or that the real one lacks, and can choose the wrong order."], "structure": {"cell": {"a": 6.823, "c": 3.361}, "sites": [["Co", "3j", 0.538, 0.462, 0], ["Co", "3k", 0.1992, 0.8008, 0.5], ["Ni", "1a", 0, 0, 0], ["As", "1c", "1/3", "2/3", 0], ["As", "3k", 0.8254, 0.1746, 0.5]], "relaxed_in": "r²SCAN", "starting_structure": "a calculated one from the Alexandria database"}, "values": {"filled_shells": {"Co 3d": {"electrons_per_atom": 8.0, "centre_eV": -1.96, "lower_mark_eV": -4.4, "upper_mark_eV": -0.7}, "Ni 3d": {"electrons_per_atom": 8.9, "centre_eV": -1.58, "lower_mark_eV": -3.3, "upper_mark_eV": -0.7}, "As 4s": {"electrons_per_atom": 1.6, "centre_eV": -12.56, "lower_mark_eV": -13.9, "upper_mark_eV": -8.3}, "As 4p": {"electrons_per_atom": 3.7, "centre_eV": -5.11, "lower_mark_eV": -7.2, "upper_mark_eV": -2.3}}, "states_at_the_fermi_level_per_eV_per_atom": 0.44, "mean_states_per_eV_per_atom_in_ranges_from_the_fermi_level": {"−1.5 to 0 eV": 1.62, "−0.3 to 0 eV": 0.39, "0 to 0.3 eV": 0.43, "0 to 1.5 eV": 0.54}, "shares_at_the_fermi_level_percent": {"Co 3d": 80, "As 4p": 11, "Ni 3d": 4, "As 4s": 2, "the rest": 3}, "states_at_the_fermi_level_per_eV_per_atom_of_its_element": {"Co 3d": 0.64, "Ni 3d": 0.19, "As 4s": 0.028, "As 4p": 0.13}}, "ground_state": {"method": "r²SCAN", "program": "our DFT code", "energy_above_hull_meV_per_atom": 130, "magnetic_order": "ferrimagnetic"}, "notes_on_the_results": {"notes": ["Within 1.5 eV of the Fermi level the density of states, per eV and atom and averaged over about 0.1 eV, is highest (2.69) at −0.90 eV. It stays above half of that from −1.83 to −0.58 eV, which reaches beyond those 1.5 eV. Within 1.5 eV of the Fermi level it is lowest (0.38) at −0.10 eV."]}, "run_times": {"this_property": ["Our DFT code, r²SCAN single point with density of states (11 atoms, 396 k-points, 2,420-point k-mesh for the density of states, spin-polarised): 50 s on 16 vCPUs (AMD EPYC)."]}}